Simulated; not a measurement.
{"formula": "La4Pt3Si", "space_group": "Pmm2", "property": "orbital make-up of the electronic states", "method": {"name": "r²SCAN, with Löwdin's projections of the states", "program": "our DFT code", "known_error": "In our tests on 61 crystals, our DFT code and VASP agreed within 0.05 eV on a centre and 1 point on a share nine times in ten, but another choice of orbitals often changes a share by 10 to 60% of itself, and typically moves a centre by 0.1 eV, or by 0.3 for an early metal's d and 0.7 for a metal's p."}, "notes": ["Our DFT code projects the states on free atoms' orbitals, made orthogonal by Löwdin's method, and our own script averages over energy, so counts and shares are approximate.", "A shell's centre is the mean energy of the middle 80% of its filled states, over all its element's atoms, and its marks are the means around their 10% and 90% points. Its count includes its share of the bonds, so a formally empty shell has one too.", "Energies are from the Fermi level, and states are counted down to −12 eV, or −17 for La 5d and Si 3p. A shell may have gaps between its marks, so its centre is a mean and needn't be a level. Weight in a distant band can pull a mark far out, and the centre too.", "Densities of states are of both spins, and are converged to about 5%, except beside narrow peaks and in dips. Those at the Fermi level are averaged over about 0.1 eV, so beside a steep edge they take in its tail.", "The rest of the states lies in shells that aren't named, such as most elements' outer s, or in no orbital, as between the atoms. Most metals' empty p shells aren't projected on, so their neighbours' counts and shares take in part of that weight.", "The d shell of La is wide enough to take in part of the neighbours' states, so its weight in the filled states and at the Fermi level can be too high.", "The f shell of La is empty in the free atom, so its count is mixed in from other states, and its weight in the filled states and at the Fermi level depends much on the projection.", "These states are calculated without spin–orbit coupling, which would split Pt 5d."], "values": {"filled_shells": {"La 5d": {"electrons_per_atom": 2.1, "centre_eV": -2.48, "lower_mark_eV": -5.1, "upper_mark_eV": -0.3}, "La 4f": {"electrons_per_atom": 0.2, "centre_eV": -2.15, "lower_mark_eV": -4.2, "upper_mark_eV": -0.3}, "Pt 5d": {"electrons_per_atom": 8.9, "centre_eV": -3.43, "lower_mark_eV": -4.3, "upper_mark_eV": -2.5}, "Si 3p": {"electrons_per_atom": 2.9, "centre_eV": -2.0, "lower_mark_eV": -4.3, "upper_mark_eV": -0.5}}, "states_at_the_fermi_level_per_eV_per_atom": 0.65, "mean_states_per_eV_per_atom_in_ranges_from_the_fermi_level": {"−1.5 to 0 eV": 0.57, "−0.3 to 0 eV": 0.56, "0 to 0.3 eV": 0.68, "0 to 1.5 eV": 0.96}, "shares_at_the_fermi_level_percent": {"La 5d": 59, "Si 3p": 7, "La 4f": 7, "Pt 5d": 6, "the rest": 21}, "states_at_the_fermi_level_per_eV_per_atom_of_its_element": {"La 5d": 0.77, "La 4f": 0.088, "Pt 5d": 0.11, "Si 3p": 0.36}}, "structure": {"cell": {"a": 4.147, "b": 4.379, "c": 11.318}, "sites": [["La", "1a", 0, 0, 0], ["La", "1b", 0, 0.5, 0.2766], ["La", "1c", 0.5, 0, 0.5001], ["La", "1d", 0.5, 0.5, 0.7701], ["Pt", "1a", 0, 0, 0.7298], ["Pt", "1b", 0, 0.5, 0.5477], ["Pt", "1c", 0.5, 0, 0.2135], ["Si", "1d", 0.5, 0.5, 0.0672]], "relaxed_in": "r²SCAN", "starting_structure": "a calculated one from the Alexandria database"}, "ground_state": {"method": "r²SCAN", "program": "our DFT code", "energy_above_hull_meV_per_atom": 24, "magnetic_order": "none"}, "notes_on_the_results": {"notes": ["Within 1.5 eV of the Fermi level the density of states, per eV and atom and averaged over about 0.1 eV, is highest (1.30) at +1.40 eV. Within 1.5 eV of the Fermi level it is lowest (0.39) at the lower end of that range."]}, "run_times": {"this_property": ["Our DFT code, r²SCAN single point with density of states (8 atoms, 288 k-points, 1,440-point k-mesh for the density of states): 52 s on 16 vCPUs (AMD EPYC)."]}}